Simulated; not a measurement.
{"material": "amorphous Hf₀.₉Si₀.₁O₂ on Ge", "family": "amorphous insulators on silicon, germanium and other cubic channels", "design": {"channel": "Ge", "host": "Hf", "guest": "Si", "share": 0.1, "nitrogen": 0}, "what": "one cell of amorphous Hf₀.₉Si₀.₁O₂", "formula": "Hf30O66Si3", "method": "Quenched from the melt with the learned potential PET-MAD, which also gave the vibrations, and relaxed with its cell in r²SCAN (our DFT code). The gap with vibrations is from one snapshot, so its difference from the gap at rest is noisy. A gap is at Γ. It passes over one filled level for every 20 anions, and up to as many empty ones that are spread over fewer than ten atoms. The optical permittivity is from r²SCAN in VASP.", "check_against_measurements": {"summary": "This method failed its check, against internal photoemission from one group on 12 channels and photoemission from seven groups on silicon. Between channels, a change in the insulator's conduction edge over the channel's valence edge was 0.68 eV off (root mean square), where 0.5 was allowed and predicting no change gives 0.70. A change of insulator was 0.69 eV off for electrons, against 0.64, and 0.87 for holes, against 0.92. Without silica, both were about twice as far off as predicting no change. Against internal photoemission, the conduction edges of insulators other than silica lay 0.5 eV too low on silicon, on average, and 0.5 eV too high on germanium. Barriers for holes were 0.7 eV too high on average, and Al₂O₃'s and HfO₂'s on silicon 0.9 to 2.3 eV too high. Nine of the alloy channels weren't compared, SiGe among them. The channel's gap, which the barrier for electrons subtracts, is unchecked, as are the density, the permittivity and the bonds.", "properties": {}}, "caveats": ["By our own rule, a cell is partly crystallised if its cations' strongest Bragg peak is over half a perfect crystal's. Glassy ones have 0.15 to 0.4 of it, and some lie between.", "The hybrid's gaps of these glasses can miss those of real films by about 2 eV either way. Silica's is 9.9 eV against a measured 8.9 (Afanas'ev and Stesmans, 2000)."], "quench_ps": 13.8, "partly_crystallised": false, "density_g_cm3": 8.449, "optical_permittivity_zz": 3.996, "gap_ev": {"r2scan": 4.691, "hse06": 5.808, "dielectric_dependent_pbe0": 6.571, "dielectric_dependent_pbe0_with_vibrations": 6.356}, "cations": {"Hf": {"anions_around": 6.5, "median_bond_angstrom": 2.111}, "Si": {"anions_around": 4.0, "median_bond_angstrom": 1.632}}, "largest_force_left_ev_angstrom": 0.061, "structure_from_learned_potential": {"lattice_angstrom": [[10.867, 0.0, 0.0], [0.0, 10.867, 0.0], [0.0, 0.0, 10.867]], "sites_fractional": [["O", 0.6539, 0.422, 0.6425], ["O", 0.8024, 0.8141, 0.2938], ["O", 0.7592, 0.7413, 0.0734], ["Hf", 0.0237, 0.7367, 0.7171], ["Hf", 0.8497, 0.8988, 0.1414], ["O", 0.1709, 0.0526, 0.2724], ["Hf", 0.7394, 0.0209, 0.6612], ["Hf", 0.8235, 0.1907, 0.2907], ["O", 0.453, 0.7129, 0.9001], ["O", 0.3301, 0.9355, 0.5186], ["Hf", 0.1277, 0.8153, 0.9863], ["O", 0.1378, 0.0702, 0.5017], ["O", 0.2368, 0.3962, 0.8966], ["Hf", 0.3438, 0.0274, 0.9827], ["O", 0.4429, 0.3287, 0.808], ["O", 0.1312, 0.0134, 0.0012], ["O", 0.7347, 0.9543, 0.0008], ["Si", 0.3402, 0.7579, 0.8216], ["O", 0.5065, 0.951, 0.0782], ["O", 0.9203, 0.0652, 0.1456], ["Hf", 0.3542, 0.4371, 0.3654], ["Hf", 0.3298, 0.1091, 0.4207], ["O", 0.275, 0.1146, 0.821], ["O", 0.424, 0.998, 0.2995], ["O", 0.156, 0.6886, 0.5828], ["O", 0.4132, 0.3922, 0.1854], ["O", 0.0449, 0.8912, 0.8262], ["O", 0.5558, 0.5399, 0.3073], ["Hf", 0.6734, 0.6793, 0.2492], ["O", 0.7348, 0.6371, 0.4292], ["Hf", 0.5989, 0.9739, 0.4035], ["O", 0.1517, 0.6328, 0.083], ["Hf", 0.6083, 0.4044, 0.1887], ["O", 0.7586, 0.9254, 0.5005], ["Hf", 0.6307, 0.3319, 0.8154], ["Hf", 0.284, 0.2912, 0.7115], ["Hf", 0.4032, 0.9902, 0.6917], ["O", 0.6031, 0.6861, 0.6404], ["O", 0.2839, 0.8941, 0.8533], ["Hf", 0.3076, 0.7513, 0.5084], ["O", 0.5596, 0.9788, 0.5951], ["O", 0.5248, 0.1472, 0.4289], ["Hf", 0.6293, 0.2706, 0.5197], ["Hf", 0.824, 0.589, 0.9787], ["Hf", 0.5891, 0.5566, 0.5136], ["Hf", 0.9852, 0.1822, 0.5564], ["O", 0.9565, 0.09, 0.3807], ["O", 0.0109, 0.8114, 0.1307], ["O", 0.7925, 0.1735, 0.5013], ["O", 0.7777, 0.4266, 0.8916], ["O", 0.2484, 0.4159, 0.5802], ["O", 0.5015, 0.9689, 0.852], ["O", 0.9735, 0.6816, 0.9061], ["O", 0.8467, 0.6808, 0.6575], ["O", 0.9897, 0.6305, 0.4004], ["O", 0.6985, 0.6643, 0.8609], ["Hf", 0.597, 0.8166, 0.9613], ["Hf", 0.1105, 0.5288, 0.9108], ["O", 0.9769, 0.8569, 0.5925], ["O", 0.3623, 0.1599, 0.606], ["Hf", 0.8655, 0.3009, 0.0076], ["O", 0.9142, 0.0883, 0.7083], ["O", 0.0077, 0.2034, 0.9479], ["O", 0.7284, 0.1956, 0.9145], ["O", 0.2816, 0.2732, 0.3657], ["O", 0.4915, 0.3881, 0.4794], ["O", 0.7223, 0.8678, 0.7637], ["O", 0.2743, 0.7627, 0.3171], ["O", 0.9692, 0.4608, 0.0072], ["O", 0.283, 0.8662, 0.0836], ["O", 0.7239, 0.2528, 0.1333], ["O", 0.7003, 0.3267, 0.346], ["O", 0.6431, 0.1848, 0.6915], ["O", 0.0545, 0.5324, 0.726], ["O", 0.7439, 0.5234, 0.1451], ["O", 0.6994, 0.0461, 0.2484], ["O", 0.5624, 0.3955, 0.0018], ["Hf", 0.3837, 0.3316, 0.0036], ["Hf", 0.0743, 0.081, 0.8251], ["O", 0.0453, 0.8588, 0.3646], ["O", 0.2623, 0.1972, 0.0697], ["O", 0.1933, 0.5347, 0.3589], ["O", 0.3788, 0.7845, 0.6813], ["Hf", 0.0918, 0.1518, 0.1286], ["O", 0.5514, 0.8035, 0.3476], ["Hf", 0.1119, 0.6874, 0.2662], ["Hf", 0.6389, 0.0994, 0.0534], ["Si", 0.0784, 0.0021, 0.3795], ["Hf", 0.8771, 0.7713, 0.465], ["O", 0.5364, 0.7244, 0.1228], ["O", 0.9597, 0.2821, 0.1854], ["O", 0.4113, 0.6065, 0.4843], ["O", 0.9905, 0.3546, 0.5059], ["Hf", 0.4149, 0.838, 0.2106], ["O", 0.2093, 0.6849, 0.8459], ["O", 0.4768, 0.1692, 0.002], ["Si", 0.7178, 0.7225, 0.7231], ["Hf", 0.0937, 0.5027, 0.5329], ["O", 0.107, 0.2224, 0.7]]}, "structure_after_r2scan": {"lattice_angstrom": [[10.852, -0.023, 0.064], [-0.023, 11.027, 0.046], [0.064, 0.046, 10.667]], "sites_fractional": [["O", 0.6519, 0.4174, 0.6425], ["O", 0.7946, 0.8177, 0.295], ["O", 0.7649, 0.7431, 0.0701], ["Hf", 0.0271, 0.7394, 0.7158], ["Hf", 0.8511, 0.8995, 0.1411], ["O", 0.1713, 0.0497, 0.2758], ["Hf", 0.7351, 0.0187, 0.6672], ["Hf", 0.8228, 0.1899, 0.294], ["O", 0.4567, 0.7228, 0.9001], ["O", 0.3326, 0.9378, 0.5144], ["Hf", 0.1294, 0.818, 0.986], ["O", 0.1352, 0.0667, 0.5088], ["O", 0.2373, 0.3987, 0.899], ["Hf", 0.347, 0.0297, 0.9827], ["O", 0.4421, 0.3254, 0.8067], ["O", 0.1325, 0.0138, 0.002], ["O", 0.7389, 0.958, 0.9984], ["Si", 0.3438, 0.7632, 0.8195], ["O", 0.5106, 0.9493, 0.0743], ["O", 0.9207, 0.0648, 0.1461], ["Hf", 0.3459, 0.4324, 0.3721], ["Hf", 0.3283, 0.1074, 0.4139], ["O", 0.2756, 0.1152, 0.8189], ["O", 0.4246, 0.9983, 0.2918], ["O", 0.1608, 0.6929, 0.5786], ["O", 0.413, 0.3905, 0.1881], ["O", 0.048, 0.8915, 0.8259], ["O", 0.5563, 0.5401, 0.3073], ["Hf", 0.6726, 0.6788, 0.2472], ["O", 0.7331, 0.6371, 0.4289], ["Hf", 0.5956, 0.9714, 0.4042], ["O", 0.152, 0.6355, 0.0837], ["Hf", 0.608, 0.4038, 0.1917], ["O", 0.757, 0.9256, 0.5049], ["Hf", 0.6321, 0.3305, 0.8176], ["Hf", 0.2838, 0.2917, 0.7084], ["Hf", 0.3984, 0.9953, 0.6904], ["O", 0.6012, 0.679, 0.6395], ["O", 0.2871, 0.8983, 0.8478], ["Hf", 0.3159, 0.7514, 0.5069], ["O", 0.5596, 0.9829, 0.5953], ["O", 0.5242, 0.1446, 0.4226], ["Hf", 0.6237, 0.2659, 0.5204], ["Hf", 0.8253, 0.5872, 0.9773], ["Hf", 0.5875, 0.5505, 0.5123], ["Hf", 0.9835, 0.1835, 0.558], ["O", 0.9566, 0.0892, 0.3834], ["O", 0.0114, 0.8129, 0.1314], ["O", 0.7905, 0.1732, 0.5017], ["O", 0.781, 0.425, 0.8896], ["O", 0.2457, 0.4142, 0.5724], ["O", 0.504, 0.9786, 0.8477], ["O", 0.9759, 0.6813, 0.9058], ["O", 0.8463, 0.6827, 0.6575], ["O", 0.9867, 0.632, 0.4047], ["O", 0.6967, 0.6558, 0.8618], ["Hf", 0.6034, 0.8213, 0.9561], ["Hf", 0.1145, 0.5324, 0.9137], ["O", 0.9747, 0.8572, 0.5933], ["O", 0.3616, 0.1633, 0.6009], ["Hf", 0.8689, 0.3015, 0.0076], ["O", 0.9126, 0.0857, 0.7106], ["O", 0.0105, 0.2034, 0.9482], ["O", 0.7335, 0.1963, 0.9153], ["O", 0.2748, 0.2699, 0.3627], ["O", 0.4883, 0.3835, 0.4792], ["O", 0.7119, 0.8593, 0.7677], ["O", 0.2737, 0.7623, 0.3157], ["O", 0.9711, 0.4615, 0.0074], ["O", 0.2853, 0.8673, 0.0805], ["O", 0.7245, 0.2536, 0.1358], ["O", 0.7011, 0.3286, 0.3498], ["O", 0.6418, 0.1827, 0.6946], ["O", 0.0573, 0.5362, 0.725], ["O", 0.742, 0.5248, 0.1444], ["O", 0.7, 0.046, 0.249], ["O", 0.5637, 0.3933, 0.001], ["Hf", 0.3842, 0.3297, 0.005], ["Hf", 0.0744, 0.0806, 0.8247], ["O", 0.04, 0.8598, 0.364], ["O", 0.2639, 0.1945, 0.0695], ["O", 0.1895, 0.5345, 0.3555], ["O", 0.3865, 0.7889, 0.6779], ["Hf", 0.0919, 0.1504, 0.1304], ["O", 0.5439, 0.8021, 0.3535], ["Hf", 0.1116, 0.6881, 0.2682], ["Hf", 0.6415, 0.0996, 0.0555], ["Si", 0.0762, 0.9997, 0.3853], ["Hf", 0.8722, 0.7724, 0.4663], ["O", 0.5396, 0.7269, 0.1223], ["O", 0.9612, 0.2797, 0.1879], ["O", 0.4089, 0.6006, 0.4879], ["O", 0.9897, 0.3549, 0.5076], ["Hf", 0.4162, 0.8376, 0.2085], ["O", 0.2136, 0.6895, 0.8453], ["O", 0.48, 0.1698, 0.0064], ["Si", 0.7144, 0.7161, 0.723], ["Hf", 0.0883, 0.5043, 0.5319], ["O", 0.1068, 0.2232, 0.7004]]}, "run_times": ["r²SCAN and HSE06 on the channel's crystal in our DFT code (8 atoms): 44 s on 16 vCPUs (Intel Xeon).", "melt, quench and vibrations of the glass with PET-MAD, 6 runs (99 atoms): 1,576 to 2,757 s each on 4 vCPUs (AMD EPYC).", "r²SCAN relaxation of the glass in our DFT code, 6 runs (99 atoms): 158 to 299 s each on 16 vCPUs (AMD EPYC, Intel Xeon).", "levels of the glass in our DFT code, once with HSE06 and twice with dielectric-dependent PBE0, 6 runs (99 atoms): 419 to 753 s each on 16 vCPUs (AMD EPYC, Intel Xeon).", "melt and quench of the insulator on the channel with PET-MAD, 10 runs (227 atoms): 468 to 1,348 s each on 16 vCPUs (AMD EPYC, Intel Xeon).", "r²SCAN relaxation of the stack in our DFT code, 10 runs (227 atoms): 313 to 645 s each on 16 vCPUs (AMD EPYC, Intel Xeon)."]}